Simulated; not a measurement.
{"layers_of": "PhEt", "formula": "C8H10", "series": "Only the coverage changes.", "abbreviations": {"PhEt": "ethylbenzene, C8H10"}, "face": "Mo(111)", "about": "Part of a network of reactions for the thermal atomic layer deposition of Mo on itself. The slab was cut from the crystal at rev-vdW-DF2's lattice (a = 3.149 Å), and is 9.7 Å thick, with its lowest 50% of atoms held. In rev-vdW-DF2 its surface energy is 8% above that of the lowest face that was tried, (110). In rev-vdW-DF2's tests of this slab with Cl, CO and an adatom, a finer k-mesh than the energies' moved an energy of adsorption by up to 0.03 eV (1.5%), a wider cell (where the site was the same) by 0.010 eV (0.6%), and more held layers by 0.06 eV (3.7%), where the percentages are of those energies' mean size.", "method": "Plane-wave PAW DFT in our DFT code. rev-vdW-DF2 made the structures and vibrations, from starts that learned potentials proposed, and r²SCAN+rVV10, optB88-vdW and RPBE are single points on those structures. optB88-vdW is close kin to rev-vdW-DF2, so their agreement shows little. RPBE has no dispersion, so it binds large fragments too weakly, to the slab and to each other. A star marks what is adsorbed. Energies are electronic, with no zero-point energy unless they say so. PET-MAD ran with D3 dispersion. The slab is Mo84, with its lowest 42 atoms held, in a cell of 1.20 nm² by 30 Å, with a dipole correction. Its k-mesh is 2×2 shifted for structures and 3×3 shifted for energies, which are extrapolated from a Gaussian smearing of 0.2 eV. Each energy had a search for lower electronic states. rev-vdW-DF2's also tested for a magnet, and the other methods have spin only where it found one. Each layer is the lowest that was found with every copy whole and touching the slab, and with no atom of the slab over about 1.8 Å from its site. It has to repeat with the cell, so an order that doesn't fit is missed. Copies may not come within bonding distance, of about 1.25 single bonds, except by metal, Si or B atoms, or as bare P. Nothing here tests a layer against breaking up, or against a compound of the film. The cell holds only a few copies, and some counts can't pack evenly in it. So where the binding jumps, and by how much, depends on the cell as well as on the ligand. ", "known_errors": ["Against 9 binding energies of H, O and small molecules on Ru, Rh and Ir, derived from measurements, the mean absolute error was 0.33 eV (29% of the mean size) in rev-vdW-DF2, 0.49 (43%) in r²SCAN+rVV10, 0.33 (29%) in optB88-vdW and 0.29 (25%) in RPBE. In rev-vdW-DF2, all of them were too strong. RPBE's error is mostly that of NH₃ and two alkanes, which it binds too weakly or not at all. In rev-vdW-DF2, 7 differences between them of over 0.2 eV (0.61 on average) were 25% off, and 100% had the right sign. So rev-vdW-DF2 missed our pass mark (0.2 eV and 25%, with differences under 50% off and 85% right in sign). Trends between faces are barely tested. No measured case had a halogen, a precursor or a large ligand, or was on Mo or a compound.", "Against the 7 densest layers seen in vacuum on Ru and Rh, the mean absolute error was 0.10 of a layer (17% of the mean size) in rev-vdW-DF2, 0.14 (23%) in r²SCAN+rVV10, 0.10 (17%) in optB88-vdW and 0.08 (14%) in RPBE. Ours end where one more molecule binds by under 30 kT, partly at assumed temperatures, and Cl's and Br's were 56% and 31% too dense in rev-vdW-DF2, though slow sticking may limit the measured ones. Against 2 measured falls of binding with coverage on Ru, the mean absolute error was 0.18 eV (41% of the mean size) in rev-vdW-DF2, 0.15 (34%) in r²SCAN+rVV10, 0.18 (40%) in optB88-vdW and 0.07 (16%) in RPBE. So rev-vdW-DF2 met our pass mark (20% in the layers, and 0.2 eV and 50% in the falls). No measured case was of a large ligand, or on Mo or a compound.", "For 42 random fragments and faces, a search twice as long from another seed differed by 0.010 eV a copy on average over 216 counts (4% of their mean change with coverage), and 0.24 at worst, where no atom of the slab had moved by over 0.8 Å. Where one had, it was 0.037 eV a copy on average over 69 counts (11% of their mean change with coverage), and 0.23 at worst.", "In 54 random cases with no spin in the narrower cells, VASP's r²SCAN+rVV10 gave the changes in a copy's mean energy with coverage within 0.011 eV of this program's on average (2.4% of their mean size), and 0.05 eV at worst."], "search": "At each count the learned potential PET-MAD began 80 to 96 relaxations, of ordered and random arrangements and of changes to the lowest. Another learned potential also ranked the lowest, with short anneals. DFT relaxed up to 5 of each count, and a lower one may exist.", "reaction": "PhEt(g) → PhEt*", "how_to_read": "A further copy's energy is the mean for those added since the row before. Structures have z from the clean slab's highest atom, and leave out H. Distances between copies leave out H.", "clean_face_in_rev-vdW-DF2": {"sides_Å": [[11.78, 0.0], [-5.89, 10.2]], "repeats_of_its_smallest_cell": 7, "work_function_eV": 4.27, "highest_atoms_Å": "Mo 2.52 6.31 -1.44; Mo 5.88 3.40 -1.44; Mo 9.25 0.48 -1.44; Mo -1.69 4.86 -1.44; Mo 1.68 1.94 -1.44; Mo -0.85 9.23 -1.44; Mo 6.72 7.77 -1.44; Mo -0.01 6.80 -0.72; Mo 3.36 3.88 -0.72; Mo 6.73 0.97 -0.72; Mo 7.57 5.34 -0.72; Mo -0.85 2.43 -0.72; Mo -3.37 9.71 -0.72; Mo 4.20 8.26 -0.72; Mo 1.67 8.74 0.00; Mo 5.04 5.83 0.00; Mo 8.41 2.91 0.00; Mo -2.53 7.28 0.00; Mo 0.83 4.37 0.00; Mo 4.20 1.45 0.00; Mo -0.01 0.00 0.00"}, "layers": [{"copies": 1, "per_nm²": 0.8, "each_further_copy_eV": {"rev-vdW-DF2": -2.04, "r²SCAN+rVV10": -2.38, "optB88-vdW": -1.9, "RPBE": -0.23, "range": "2.15 eV, 131% of their mean size (0.48 eV without RPBE)", "signs": "agree"}, "in_rev-vdW-DF2": {"copies_by_their_bonds": {"C to 1 Mo (×6)": 1}, "bonds_to_the_slab_Å": {"C–Mo": "2.31 to 2.34"}, "mean_bader_charge_e": -1.12, "work_function_eV": 3.68, "largest_move_of_a_slab_atom_Å": 0.13, "structure_Å": "C 8.20 1.94 4.03; C 8.05 1.66 2.53; C 6.99 2.51 1.84; C 7.23 3.93 1.81; C 6.10 4.87 1.80; C 4.74 4.37 1.79; C 4.50 2.93 1.79; C 5.62 2.00 1.82"}}, {"copies": 2, "per_nm²": 1.7, "each_further_copy_eV": {"rev-vdW-DF2": -1.78, "r²SCAN+rVV10": -2.07, "optB88-vdW": -1.7, "RPBE": 0.33, "range": "2.40 eV, 163% of their mean size (0.37 eV without RPBE)", "signs": "differ, but only by RPBE's"}, "mean_of_all_copies_eV": {"rev-vdW-DF2": -1.91, "r²SCAN+rVV10": -2.23, "optB88-vdW": -1.8, "RPBE": 0.05}, "in_rev-vdW-DF2": {"copies_by_their_bonds": {"C to 1 Mo (×6)": 1, "C to 1 Mo (×4); C to 2 Mo (×2); H to 1 Mo (×2)": 1}, "bonds_to_the_slab_Å": {"C–Mo": "2.25 to 2.62", "H–Mo": "2.09 to 2.10"}, "to_the_nearest_other_copy_Å": "3.69", "mean_bader_charge_e": -1.09, "work_function_eV": 3.4, "largest_move_of_a_slab_atom_Å": 0.18, "structure_Å": "C 2.76 8.85 4.12; C 3.00 9.01 2.62; C 2.78 7.73 1.82; C 1.42 7.22 1.78; C 1.15 5.79 1.77; C 2.25 4.83 1.76; C 3.63 5.33 1.77; C 3.89 6.76 1.79; C 0.10 11.96 3.48; C -1.20 12.13 2.70; C -1.93 10.86 2.31; C -1.43 9.56 2.54; C -2.22 8.43 2.30; C -3.52 8.56 1.71; C -4.13 9.88 1.52; C -3.25 11.02 1.76"}}, {"copies": 3, "per_nm²": 2.5, "each_further_copy_eV": {"rev-vdW-DF2": -1.57, "r²SCAN+rVV10": -1.82, "optB88-vdW": -1.66, "RPBE": 0.41, "range": "2.23 eV, 163% of their mean size (0.25 eV without RPBE)", "signs": "differ, but only by RPBE's"}, "mean_of_all_copies_eV": {"rev-vdW-DF2": -1.8, "r²SCAN+rVV10": -2.09, "optB88-vdW": -1.75, "RPBE": 0.17}, "in_rev-vdW-DF2": {"copies_by_their_bonds": {"C to 1 Mo (×6)": 2, "C to 1 Mo (×2); C to 2 Mo (×2); H to 1 Mo": 1}, "bonds_to_the_slab_Å": {"C–Mo": "2.22 to 2.51", "H–Mo": "2.13"}, "to_the_nearest_other_copy_Å": "3.51 to 3.58", "mean_bader_charge_e": -0.93, "work_function_eV": 3.23, "largest_move_of_a_slab_atom_Å": 0.32, "structure_Å": "C -2.76 8.46 4.19; C -2.49 8.67 2.70; C -3.65 8.24 1.80; C -4.78 9.18 1.77; C -6.15 8.70 1.77; C -6.42 7.26 1.78; C -5.32 6.31 1.78; C -3.93 6.81 1.77; C 3.88 4.35 4.20; C 3.60 3.99 2.74; C 2.16 4.17 2.37; C 1.29 3.05 2.28; C -0.11 3.22 2.18; C -0.66 4.53 2.14; C 0.20 5.66 2.16; C 1.60 5.47 2.25; C 1.50 8.52 4.36; C 2.51 9.05 3.33; C 2.05 10.30 2.63; C 0.91 10.20 1.72; C 0.09 11.43 1.51; C 0.79 12.68 1.72; C 2.07 12.74 2.34; C 2.64 11.52 2.87"}}, {"copies": 4, "per_nm²": 3.3, "each_further_copy_eV": {"rev-vdW-DF2": 0.3, "r²SCAN+rVV10": 0.13, "optB88-vdW": 0.18, "RPBE": 1.9, "range": "1.77 eV, 282% of their mean size (0.17 eV without RPBE)", "signs": "agree"}, "mean_of_all_copies_eV": {"rev-vdW-DF2": -1.27, "r²SCAN+rVV10": -1.54, "optB88-vdW": -1.27, "RPBE": 0.6}, "in_rev-vdW-DF2": {"copies_by_their_bonds": {"no bond to the slab": 1, "C to 1 Mo (×3); C to 2 Mo (×3)": 1, "C to 1 Mo (×2); C to 2 Mo (×3); H to 1 Mo": 1, "C to 1 Mo (×5); C to 2 Mo": 1}, "bonds_to_the_slab_Å": {"C–Mo": "2.15 to 2.69", "H–Mo": "2.07"}, "to_the_nearest_other_copy_Å": "3.15 to 3.37", "mean_bader_charge_e": -0.76, "work_function_eV": 2.96, "largest_move_of_a_slab_atom_Å": 0.32, "structure_Å": "C 1.93 6.72 6.25; C 3.28 7.33 5.87; C 4.07 6.59 4.81; C 3.60 5.43 4.20; C 4.31 4.81 3.17; C 5.53 5.35 2.74; C 6.04 6.48 3.40; C 5.31 7.10 4.41; C -3.09 4.07 4.59; C -3.62 3.26 3.39; C -2.90 3.62 2.10; C -1.71 2.85 1.73; C -0.42 3.54 1.59; C -0.35 5.00 1.75; C -1.60 5.80 1.77; C -2.90 5.06 1.71; C 0.59 2.22 4.73; C 1.83 2.33 3.84; C 2.01 1.24 2.81; C 3.32 1.09 2.24; C 3.67 -0.16 1.57; C 2.72 -1.25 1.46; C 1.31 -0.87 1.69; C 1.03 0.31 2.50; C 0.78 10.35 4.99; C 0.22 10.25 3.56; C 1.14 9.45 2.68; C 2.31 10.09 2.19; C 3.45 9.32 1.86; C 3.36 7.91 1.80; C 2.11 7.28 2.07; C 1.02 8.05 2.54"}}], "denser_layers": "With 5 copies PET-MAD's relaxations left no such layer: two copies came within bonding distance (39 starts); a copy rose out of contact with the slab (24 starts); a copy broke up (1 start). DFT didn't try that count. So the last row is where the search ended, and a real layer may saturate before or after it.", "whether_the_methods_agree_on_further_copies": {"margin_eV": 0.05, "on_each_member's_sign": {"agree": 2, "disagree": 2}, "on_each_pair's_order": {"agree": 5, "disagree": 0, "too_close_to_tell": 1}}, "run_times": ["a search for a fragment's layers with the learned potential PET-MAD (210 atoms): 3,751 s on 16 vCPUs (Intel Xeon).", "anneals by molecular dynamics, and relaxations with a learned potential, and not DFT, 4 runs (102 to 156 atoms): 95 to 167 s each on one shared H100.", "relaxations with a learned potential, and not DFT, 4 runs (102 to 156 atoms): 2 to 5 s each on one shared H100.", "rev-vdW-DF2 relaxation of a slab in our DFT code, 19 runs (84 to 156 atoms): 71 to 1,139 s each on 16 vCPUs (AMD EPYC, Intel Xeon).", "rev-vdW-DF2 single point on a slab in our DFT code, with a search for lower electronic states, 6 runs (84 to 156 atoms): 34 to 1,856 s each on 16 vCPUs (AMD EPYC, Intel Xeon).", "r²SCAN+rVV10 single point on a slab in our DFT code, with a search for lower electronic states, 5 runs (84 to 156 atoms): 258 to 376 s each on 16 vCPUs (AMD EPYC).", "optB88-vdW single point on a slab in our DFT code, with a search for lower electronic states, 5 runs (84 to 156 atoms): 120 to 378 s each on 16 vCPUs (AMD EPYC, Intel Xeon).", "RPBE single point on a slab in our DFT code, with a search for lower electronic states, 5 runs (84 to 156 atoms): 67 to 144 s each on 16 vCPUs (AMD EPYC, Intel Xeon)."]}